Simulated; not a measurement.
{"formula": "Bi3OSe3", "space_group": "P6_3/m", "property": "relaxed structure and formation energy", "method": {"name": "r²SCAN+rVV10", "program": "dft"}, "notes": ["A learned potential took the relaxation's first steps, and DFT finished it. No distortion of lower symmetry was looked for, except any that an order of spins or orbitals brings, so the crystal may be unstable against one.", "The values with spin–orbit coupling rest on a further run, with no atom moved. All the others leave it out. In our tests on four compounds of Pb, formation energies lay 0.12 eV per atom below measured enthalpies on average without the coupling, and 0.03 below with it.", "The hull is built from a list of measured and predicted phases of these elements, in the same method. Most of those were relaxed by a learned potential and then loosely by DFT, which in a few left the potential's cell as it was.", "Without spin–orbit coupling, which lowers free atoms of Tl, Pb, Bi and Po, the cohesive energy is too high.", "The states at the Fermi level are averaged over about 0.1 eV.", "The formation energy is relative to rhombohedral Bi, O₂ molecules and trigonal Se.", "Our list of phases has no other structure of this formula, so none was compared."], "structure": {"cell": {"a": 8.606, "c": 6.105}, "sites": [["Bi", "6h", 0.0943, 0.3959, 0.25], ["O", "2c", "1/3", "2/3", 0.25], ["Se", "6h", 0.3743, 0.3045, 0.25]], "relaxed_in": "r²SCAN+rVV10", "before_relaxation": {"source": "a calculated one from the Alexandria database", "space_group": "P6_3/m", "cell": {"a": 8.722, "c": 6.183}, "sites": [["Bi", "6h", 0.0912, 0.3968, 0.25], ["O", "2c", "1/3", "2/3", 0.25], ["Se", "6h", 0.3669, 0.3028, 0.25]]}}, "values": {"formation_energy_eV_per_atom": -0.537, "energy_above_hull_meV_per_atom": 122, "cohesive_energy_eV_per_atom": 3.19, "band_gap_eV": 0.0, "states_at_fermi_level_per_eV_per_atom": 0.21, "unenhanced_sommerfeld_coefficient_mJ_per_K2_per_mol_of_atoms": 0.5, "density_g_per_cm3": 7.46, "volume_Å3_per_atom": 27.97, "magnetic_order": "none", "formation_energy_with_spin_orbit_eV_per_atom": -0.451, "band_gap_with_spin_orbit_eV": 0.0, "states_at_fermi_level_with_spin_orbit_per_eV_per_atom": 0.28, "dimensions_of_bonding": 3, "is_polar": false, "nearest_neighbours_Å": {"Bi–O": 2.21, "Bi–Se": 2.89}, "neighbours": {"Bi": "1 O at 2.21 Å and 5 Se at 2.89 to 3.17 Å [BiOSe₅ octahedron, angles 78 to 116°]", "O": "3 Bi at 2.21 Å", "Se": "5 Bi at 2.89 to 3.17 Å"}, "shortest_distances_of_other_pairs_Å": {"Bi–Bi": 3.82}, "lowest_mixture_of_other_formulas": [{"formula": "Bi2Se3", "space_group": "R-3m", "share_of_atoms": 0.595, "formation_energy_eV_per_atom": -0.439, "structure_is_from": "the Materials Project"}, {"formula": "Bi2O2Se", "space_group": "I4/mmm", "share_of_atoms": 0.357, "formation_energy_eV_per_atom": -1.115, "structure_is_from": "the Materials Project"}, {"formula": "Bi", "share_of_atoms": 0.048}], "energy_above_that_mixture_meV_per_atom": 122}, "notes_on_the_results": {"notes": ["Through its 1 O and 5 Se, Bi shares edges with 8 Bi, and corners with 6 Bi (Bi–Se–Bi 124 to 173°).", "No moments survive from a start with parallel spins."], "on_the_method": {"known_error": "On compounds with a large volume per atom in our tests, it missed measured formation enthalpies by 0.06 eV per atom and volumes by 1.7% on average. Its competing phases and elements may have used any of our builds. Put on one zero, their energies agreed within 0.13 meV per atom in nine of ten, but about one magnetic run in fifty ended in another state."}}, "run_times": {"relaxation_and_ground_state": ["The learned potential PET-MAD, first guess at the structure, which DFT may not use (14 atoms): 11 s on 4 vCPUs (AMD EPYC).", "r²SCAN+rVV10 single point, 2 runs (14 atoms): 15 s (96 k-points, light settings) and 19 s (36 k-points, spin-polarised) on 4 vCPUs (AMD EPYC).", "r²SCAN+rVV10 single point, 2 runs (14 atoms): 10 s (96 k-points, spin-polarised, light settings) and 12 s (288 k-points) on 16 vCPUs (AMD EPYC).", "r²SCAN+rVV10 relaxation, 2 runs (14 atoms, 6 steps): 17 s (150 k-points) and 27 s (288 k-points) on 16 vCPUs (AMD EPYC).", "r²SCAN+rVV10 single point with band energies (14 atoms, 175 k-points, bands at 96 k-points): 22 s on 16 vCPUs (AMD EPYC).", "r²SCAN+rVV10 single point with density of states (14 atoms, 80 k-points, 640-point k-mesh for the density of states): 15 s on 16 vCPUs (AMD EPYC).", "r²SCAN+rVV10+SOC single point with density of states (14 atoms, 80 k-points, 640-point k-mesh for the density of states): 42 s on 16 vCPUs (AMD EPYC).", "Together these used 42 vCPU-minutes."]}}